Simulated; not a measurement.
{"formula": "MgTe2", "space_group": "Pnnm", "property": "band gap under pressure", "method": {"name": "r²SCAN+rVV10, from cells of slightly less and more volume with the shape and atoms relaxed, at 0 K", "program": "dft", "known_error": "In our tests of r²SCAN on nine mostly stiff crystals without moments, the gap's dE/d ln V was on average 1.0 eV from the measured one and its dE/dP 7 meV per GPa, though a soft crystal's error per GPa can be many times that."}, "notes": ["The slopes leave out spin–orbit coupling, which can change them.", "The remaining notes are on the crystal's structure and ground state.", "Without spin–orbit coupling, a narrow gap in r²SCAN+rVV10 of a compound of Sb, Te, Hg or Tl can be too wide as well as too narrow."], "caution": "The crystal's structure or ground state is in some doubt; see the notes after the results.", "structure": {"cell": {"a": 5.784, "b": 7.071, "c": 4.404}, "sites": [["Mg", "2a", 0, 0, 0], ["Te", "4g", 0.1909, 0.3826, 0]], "relaxed_in": "r²SCAN+rVV10", "starting_structure": "a calculated one from the Alexandria database"}, "values": {"gap_slope_with_pressure_meV_per_GPa": null, "gap_slope_with_log_volume_eV": null, "least_direct_gap_slope_with_log_volume_eV": 1.55, "hydrostatic_bulk_modulus_GPa": 41.6}, "ground_state": {"method": "r²SCAN+rVV10", "program": "dft", "energy_above_hull_meV_per_atom": 45, "band_gap_eV": 0.99, "band_gap_with_spin_orbit_eV": 0.99, "magnetic_order": "none"}, "notes_on_the_results": {"notes": ["With 2% less and more volume (steps of 0.02 in ln V), and the shape and atoms relaxed, the pressure changes by +0.87 and −0.80 GPa, which is a bulk modulus of 41.6 GPa. Each 1% of volume changes a by 0.25%, b by 0.27% and c by 0.47%.", "The r²SCAN+rVV10 gap changes by −45 meV when squeezed and by +31 meV when stretched. Those make no single slope, as the bottom of the conduction bands moves to another k-point when squeezed. The squeezed side alone gives a dE/d ln V of 2.26 eV and the stretched side 1.53, and neither counts as a result.", "The least direct gap changes by −32 meV when squeezed and by +30 meV when stretched, so its dE/d ln V is 1.55 eV and its dE/dP is −37.2 meV per GPa.", "The remaining notes are on the crystal's structure and ground state.", "The crystal lies 45 meV per atom above another structure of this formula, a measured one (COD 4031808) in space group Pa-3."]}, "run_times": {"this_property": ["r²SCAN+rVV10 relaxation in a fixed cell, 6 runs (6 atoms, 224 k-points): from 6 s (1 step) to 12 s (4 steps) on 16 vCPUs (AMD EPYC), summing to 52 s.", "r²SCAN+rVV10 single point with band energies, 3 runs (6 atoms, bands at 47 k-points): from 9 s (48 k-points) to 11 s (120 k-points) on 4 vCPUs (AMD EPYC), summing to 30 s.", "Together these used 16 vCPU-minutes."]}}